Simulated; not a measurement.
{"formula": "FeIn3Ti2O10", "space_group": "P2_1", "property": "altermagnetism and spin splitting", "method": {"name": "r²SCAN+U (U = 2.5 eV on Fe and 1.4 eV on Ti)", "program": "dft", "known_error": "Its classing of a given order agreed with a second analysis for all 137 antiferromagnets in our tests, so it is as sure as the calculated order and structure."}, "notes": ["In the calculated order, spins are opposed in all of the Fe–Fe pairs at 5.55 Å and in none at 5.93 Å. The real crystal's pattern can be another.", "The remaining notes are on the crystal's structure and ground state.", "In our tests on oxides, the gap in r²SCAN with a U missed measured ones by 0.5 eV on average, and was about as often too wide as too narrow.", "r²SCAN+U can choose the wrong magnetic order, or give one to a crystal that really has none."], "structure": {"cell": {"a": 5.925, "b": 10.119, "c": 6.411, "beta": 107.94}, "sites": [["Fe", "2a", 0.1901, 0, 0.493], ["In", "2a", 0.2289, 0.823, 0.9968], ["In", "2a", 0.2489, 0.153, 0.0027], ["In", "2a", 0.2712, 0.4882, 0.005], ["Ti", "2a", 0.2572, 0.6575, 0.5006], ["Ti", "2a", 0.303, 0.3101, 0.5093], ["O", "2a", 0.0531, 0.1985, 0.5031], ["O", "2a", 0.1061, 0.9881, 0.1641], ["O", "2a", 0.1411, 0.6559, 0.1689], ["O", "2a", 0.1431, 0.4727, 0.5005], ["O", "2a", 0.168, 0.32, 0.1714], ["O", "2a", 0.3359, 0.9888, 0.8323], ["O", "2a", 0.3601, 0.6562, 0.8321], ["O", "2a", 0.374, 0.8381, 0.4965], ["O", "2a", 0.3886, 0.3202, 0.8311], ["O", "2a", 0.4372, 0.1208, 0.494]], "relaxed_in": "r²SCAN+U (U = 2.5 eV on Fe and 1.4 eV on Ti)", "starting_structure": "a calculated one from the Materials Project"}, "values": {"is_altermagnet": false, "largest_spin_moment_within_a_sphere_μB": 3.92, "best_other_order_less_best_altermagnet_meV_per_magnetic_atom": -1.2}, "ground_state": {"method": "r²SCAN+U", "program": "dft", "energy_above_hull_meV_per_atom": 11, "magnetic_order": "antiferromagnetic"}, "notes_on_the_results": {"notes": ["It isn't an altermagnet, since a translation takes one spin's atoms to the other's, which makes the two spins' bands the same at every k-point. Of the orders that were searched, the best altermagnet lies 1.2 meV per Fe higher. That compares the best order of each sort on the structure and k-points of the search's rougher runs, and so leaves out what each gains by relaxing."]}}